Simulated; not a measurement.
{"step": "HCOOH* → CHOH* + O*", "covered_by": "acac*, 4 in the cell, or 2.5 a nm²", "abbreviations": {"acac": "acetylacetonate, C5H7O2"}, "face": "Ru(0001)", "about": "Part of a network of reactions for the thermal atomic layer deposition of Ru on itself. The slab was cut from the crystal at rev-vdW-DF2's lattice (a = 2.711, c = 4.276 Å), and is 6.4 Å thick, with its lowest 50% of atoms held. In rev-vdW-DF2's tests of this slab with Cl, CO and an adatom, a finer k-mesh than the energies' moved an energy of adsorption by up to 0.01 eV (0.5%), a wider cell (where the site was the same) by 0.01 eV (0.6%), and more held layers by 0.07 eV (3.3%), where the percentages are of those energies' mean size.", "method": "Plane-wave PAW DFT in our DFT code. rev-vdW-DF2 made the structures and vibrations, from starts that learned potentials proposed, and r²SCAN+rVV10, optB88-vdW and RPBE are single points on those structures. optB88-vdW is close kin to rev-vdW-DF2, so their agreement shows little. RPBE has no dispersion, so it binds large fragments too weakly, to the slab and to each other. A star marks what is adsorbed. Energies are electronic, with no zero-point energy unless they say so. PET-MAD ran with D3 dispersion. The slab is Ru100, with its lowest 50 atoms held, in a cell of 1.59 nm² by 25 Å, with a dipole correction. Its k-mesh is 2×2 shifted for structures and 3×3 shifted for energies, which are extrapolated from a Gaussian smearing of 0.2 eV. Each energy had a search for lower electronic states. rev-vdW-DF2's also tested for a magnet, and the other methods have spin only where it found one. In a bond or a structure the slab's atoms are marked (s) and the layer's (l), and z is from the slab's highest atom under the layer alone. Atoms count as bonded within 1.22 times the sum of their covalent radii plus 0.1 Å, and hollows of different stacking aren't told apart. Wavenumbers are with the slab held still, so by the reduced mass the stretch of a bond to one of its atoms is too low, by up to about half where that atom is much the lighter. The layer is held still too, so the stretch of a heavy atom's bond to one of its light atoms can be several times too low. The layer's copies are spectators, and whatever the equation names is added to them. Every structure has that same count, which stay whole on the slab but are arranged anew, and its energy is taken against the layer alone, as its own search arranged it, which needn't be the lowest way. What is added can squeeze the spectators into the rest of a small cell, which can cost more than on a wide face at this coverage. Only a metal atom that is added, bare or in a complex, may bond to spectators, and not if one of its ligands is their like. Any other bond to one counts as another species, and so as another step. Whether such a layer would form, or last at a process's temperature, isn't tested here. Each reactant and product is at its lowest found, in a cell of its own with the whole layer.", "the_layer_alone_in_rev-vdW-DF2": {"copies_by_their_bonds": {"C to 1 Ru (×2); O to 1 Ru (×2)": 2, "C to 1 Ru (×3); O to 1 Ru; O to 2 Ru": 1, "C to 1 Ru; H to 1 Ru (×2); O to 1 Ru (×2)": 1}}, "search": "The learned potential PET-MAD began 18 scans and 40 guesses with the bonds half made, tried tops in 80 further arrangements of the spectators, and refined the lowest. DFT tried 3 of its lowest paths, and a lower one may exist. Moves between sites, of the spectators too, are taken to be faster than the step.", "known_errors": ["Against 15 barriers of small molecules on Ru, Rh, Ir and NiAl, derived from measurements (three are those of functionals that match molecular beams, one of them RPBE), the mean absolute error was 0.41 eV (46% of the mean size) in rev-vdW-DF2, 0.50 (55%) in r²SCAN+rVV10, 0.35 (39%) in optB88-vdW and 0.16 (18%) in RPBE. On average rev-vdW-DF2 put the 7 from the gas 0.56 eV (77%) too low, the 5 splittings on the surface 0.29 eV (31%) too low and the 3 recombinations 0.28 eV (22%) too high. In rev-vdW-DF2, 29 differences between them of over 0.2 eV (0.87 on average) were 58% off, and 86% had the right sign. So rev-vdW-DF2 missed our pass mark (0.2 eV and 25%, with differences under 50% off and 85% right in sign). RPBE met it. Trends between faces are barely tested. No measured case had a halogen, a precursor or a large ligand, or was on Mo or a silicide.", "That check is of clean faces. Among spectators only two values were checked, water's binding among O on Ru and CO's barrier to burning among O on Rh (with 0.44 of a layer, against the measured 0.5), and the mean absolute error was 0.18 eV (20% of the mean size) in rev-vdW-DF2, 0.33 (37%) in r²SCAN+rVV10, 0.18 (21%) in optB88-vdW and 0.27 (30%) in RPBE. These are too few for a pass.", "A lower arrangement may exist. A fragment that is no step's reactant has seldom had such a start.", "Of 161 random states and tops on covered faces, a search twice as long from another seed found one lower by over 0.1 eV for 29 (18%), by 1.12 eV at most, and only a higher one for 25. It found one for 1 of the 2 that had none.", "In 14 random cases with no spin in the narrower cells, VASP's r²SCAN+rVV10 gave the saddles' heights over their two ends within 0.008 eV of this program's on average (1.0% of their mean size), and 0.04 eV at worst."], "outcome": "The top is a saddle that was converged on DFT's forces, with a negative curvature along its mode. DFT relaxations from its two sides gave the structures before and after it. Those could stop at 0.05 eV/Å, so either may be a shelf and no true minimum.", "top_above_the_reactants_eV": {"covered": {"rev-vdW-DF2": 0.74, "r²SCAN+rVV10": 0.91, "optB88-vdW": 0.7}, "clean": {"rev-vdW-DF2": 0.59, "r²SCAN+rVV10": 0.55, "optB88-vdW": 0.63, "RPBE": 0.9}}, "top_above_the_free_molecule_eV": {"covered": {"rev-vdW-DF2": 0.06, "r²SCAN+rVV10": 0.03, "optB88-vdW": -0.05, "RPBE": 1.0, "range": "1.05 eV, 368% of their mean size (0.11 eV without RPBE)", "signs": "differ"}, "clean": {"rev-vdW-DF2": -0.25, "r²SCAN+rVV10": -0.47, "optB88-vdW": -0.23, "RPBE": 0.72}}, "top_above_the_products_eV": {"covered": {"rev-vdW-DF2": 1.38, "r²SCAN+rVV10": 1.7, "optB88-vdW": 1.47, "RPBE": 1.31, "range": "0.39 eV, 27% of their mean size (0.32 eV without RPBE)"}, "clean": {"rev-vdW-DF2": 1.2, "r²SCAN+rVV10": 1.31, "optB88-vdW": 1.19, "RPBE": 1.06}}, "reaction_energy_eV": {"covered": {"rev-vdW-DF2": -0.64, "r²SCAN+rVV10": -0.79, "signs": "agree"}, "clean": {"rev-vdW-DF2": -0.61, "r²SCAN+rVV10": -0.76, "optB88-vdW": -0.56, "RPBE": -0.15}}, "rise_of_the_top_from_the_clean_face_eV": {"rev-vdW-DF2": 0.31, "r²SCAN+rVV10": 0.5, "optB88-vdW": 0.19, "RPBE": 0.28, "range": "0.31 eV, 97% of their mean size (0.31 eV without RPBE)", "signs": "agree"}, "rates": {"about": "By transition-state theory, at kT/h over the highest in free energy of the top and the two sides, with no tunnelling, diffusion or count of equivalent paths. Where two fragments meet, a constant is per site, and is to be multiplied by both coverages. The adsorbate's atoms vibrate harmonically on a rigid slab, with imaginary modes and those under 50 cm⁻¹ raised to that, which understates the entropy of what is loosely bound. They leave out the layer's own vibrations and the entropy of its arrangements.", "°C": [200, 300, 400], "forward": {"rev-vdW-DF2_zero_point_change_to_the_top_eV": -0.04, "rev-vdW-DF2_prefactor_over_the_top_at_300_°C_per_s": "8.0e+12", "log10_rate_constant_per_s": {"rev-vdW-DF2": [5.3, 6.7, 7.6], "r²SCAN+rVV10": [3.6, 5.3, 6.4], "optB88-vdW": [5.8, 7.0, 7.9], "RPBE": [7.6, 8.6, 9.2], "range": [4.0, 3.3, 2.8], "range_without_RPBE": [2.2, 1.7, 1.5]}}, "backward": {"rev-vdW-DF2_zero_point_change_to_the_top_eV": 0.02, "rev-vdW-DF2_prefactor_over_the_top_at_300_°C_per_s": "6.8e+12", "log10_rate_constant_per_s": {"rev-vdW-DF2": [-2.1, 0.5, 2.3], "r²SCAN+rVV10": [-5.4, -2.2, 0.0], "optB88-vdW": [-3.0, -0.3, 1.7], "RPBE": [-1.3, 1.2, 2.9], "range": [4.1, 3.4, 2.9], "range_without_RPBE": [3.3, 2.7, 2.3]}}, "from_the_gas": {"about": "Of an ideal gas that is trapped at every collision, and then either leaves or takes this step, on 15 sites a nm². It assumes a free way to where the path begins, which may be a ready hole in the layer, so the real chance may be orders of magnitude lower.", "collisions_per_site_and_s_at_10_Pa": [12000.0, 11000.0, 10000.0], "log10_chance_per_collision_if_the_way_in_is_free": {"rev-vdW-DF2": [-6.0, -5.8, -5.7], "r²SCAN+rVV10": [-5.7, -5.6, -5.5], "optB88-vdW": [-4.9, -4.9, -4.9], "RPBE": [-16.0, -14.1, -12.7], "range": [11.1, 9.2, 7.8], "range_without_RPBE": [1.1, 0.9, 0.8]}}}, "in_rev-vdW-DF2": {"apart": {"HCOOH*": "O to 1 Ru (×2); C to 1 Ru", "CHOH*": "C to 2 Ru; O to 1 Ru", "O*": "O to 3 Ru"}, "along_the_path": {"before": {"eV_against_the_top_on_the_structures_mesh": -0.74, "parting_O1–C2_Å": 1.23, "bonded": "O to 1 Ru"}, "top": {"eV_against_the_top_on_the_structures_mesh": 0.0, "parting_O1–C2_Å": 1.79, "bonded": "O to 3 Ru; C to 1 Ru"}, "after": {"eV_against_the_top_on_the_structures_mesh": -0.49, "parting_O1–C2_Å": 2.93, "bonded": "O to 3 Ru; C to 3 Ru; H to 1 Ru"}}, "at_the_top": {"bonds_to_the_slab_Å": {"O1–Ru(s)": [2.04, 2.09, 2.1], "C2–Ru(s)": [2.08]}, "own_bonds_Å": {"C2–H3": 1.1, "C2–O4": 1.29, "O4–H5": 1.03}, "bader_charge_e": -0.55, "bader_charges_e": {"O1": -0.86, "C2": 0.69, "H3": 0.14, "O4": -1.16, "H5": 0.64}, "work_function_eV": {"the_layer_alone": 3.63, "with_it": 3.59}, "wavenumbers_cm-1": "253i 159 260 300 339 397 455 541 852 1091 1256 1336 1466 2528 2971", "to_the_nearest_spectators_Å": ["H5–O(l) 1.45", "H3–O(l) 1.88", "C2–C(l) 3.10"], "structure_Å": "O1 0.00 0.00 1.23; C2 -1.34 -0.85 2.06; H3 -0.75 -1.69 2.45; O4 -1.87 -0.13 3.00; H5 -2.47 0.62 2.63; Ru(s) -1.46 -0.87 -0.01; Ru(s) 1.34 -0.85 -0.12; Ru(s) -0.06 1.53 -0.12; O(l) -3.02 1.72 1.86; O(l) 0.44 -3.04 1.91; C(l) -3.27 -3.24 2.47"}}, "notes": ["Some of the clean face's values are from a cell of another width.", "In RPBE the reactant lies above the free molecule at this structure, so barriers and rates from that state mean little there."], "doubts": ["The barrier to getting through the layer from the gas has no estimate here, and may be what limits this step.", "Some of these results are doubtful; see the notes after them."], "notes_on_the_results": {"doubts": ["In rev-vdW-DF2 1 of 4 starts of CHOH* on the clean face didn't stay as they were. The lowest of those became COH* + H*, 0.90 eV below the given state, which may be short-lived."]}, "run_times": ["a search for a fragment's layers with the learned potential PET-MAD (226 atoms): 8,138 s on 16 vCPUs (AMD EPYC).", "anneals by molecular dynamics, and relaxations with a learned potential, and not DFT (156 atoms): 108 s on one shared H100.", "relaxations with a learned potential, and not DFT (156 atoms): 3 s on one shared H100.", "rev-vdW-DF2 relaxation of a slab in our DFT code, 4 runs (156 atoms): 301 to 1,219 s each on 16 vCPUs (AMD EPYC).", "a run of our DFT code that needed more memory (156 atoms): 382 s on 16 vCPUs (AMD EPYC).", "rev-vdW-DF2 single point on a slab in our DFT code, with a search for lower electronic states (156 atoms): 546 s on 32 vCPUs (AMD EPYC).", "a search for a fragment's poses with the learned potential PET-MAD (105 atoms): 618 s on 16 vCPUs (AMD EPYC).", "a search for a step's saddles with the learned potential PET-MAD, 2 runs (105 to 161 atoms): 1,487 to 2,312 s each on 16 vCPUs (AMD EPYC).", "a search for a fragment's poses among spectators with the learned potential PET-MAD (161 atoms): 1,230 s on 16 vCPUs (AMD EPYC).", "rev-vdW-DF2 search for a saddle and its ends in our DFT code, with the learned potential PET-MAD choosing the steps (161 atoms): 5,164 s on 16 vCPUs (Intel Xeon).", "rev-vdW-DF2 single point on a slab in our DFT code, with a search for lower electronic states, 3 runs (156 to 161 atoms): 96 to 1,074 s each on 16 vCPUs (AMD EPYC).", "r²SCAN+rVV10 single point on a slab in our DFT code, with a search for lower electronic states, 2 runs (156 to 161 atoms): 407 to 575 s each on 16 vCPUs (AMD EPYC).", "optB88-vdW single point on a slab in our DFT code, with a search for lower electronic states, 2 runs (156 to 161 atoms): 166 to 174 s each on 16 vCPUs (AMD EPYC, Intel Xeon).", "RPBE single point on a slab in our DFT code, with a search for lower electronic states, 2 runs (156 to 161 atoms): 143 to 293 s each on 16 vCPUs (AMD EPYC, Intel Xeon).", "rev-vdW-DF2 force constants of an adsorbate by finite differences in our DFT code (161 atoms): 1,778 s on 16 vCPUs (AMD EPYC)."]}